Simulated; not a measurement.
{"formula": "ScRh3Si7", "space_group": "R-3c", "property": "surface energy and work function", "of": {"face": "(0 0 0 1)", "termination": "half a plane of Sc, with 3 Si at 0.59 Å beneath it as cut"}, "method": {"name": "r²SCAN on a slab", "program": "dft", "known_error": "In our r²SCAN tests, work functions were 0.2 eV too low on average and up to 0.7 (37 faces of 16 crystals), and five elements' mean surface energies within 21% of measurement; compounds' are untested."}, "notes": ["The surface stress is rough: in our test on one face of a metal, it went from 0.8 to 1.9 N/m with the mesh and the thickness.", "The cut leaves half of one plane on each side, and a face that ends in a whole plane can have very different values.", "The slab is bare and stoichiometric. A learned potential (PET-OMat) chose its cut and starting positions, from which r²SCAN relaxed it. A reconstruction may have been missed, and no other thickness was tried."], "structure": {"cell": {"a": 7.528, "c": 19.627}, "sites": [["Sc", "6b", 0, 0, 0], ["Rh", "18e", 0.3227, 0, 0.25], ["Si", "6a", 0, 0, 0.25], ["Si", "36f", 0.0115, 0.2016, 0.1366]], "relaxed_in": "r²SCAN", "starting_structure": "a measured one from the Crystallography Open Database", "slab": {"atoms": 88, "thickness_A": 13.1, "surface_cell": {"a": 7.53, "b": 13.04, "gamma": 90.0}}}, "values": {"surface_energy_J_per_m2": 1.59, "work_function_eV": 4.38, "tensile_surface_stress_averaged_over_directions_N_per_m": 2.1, "outer_atoms_move_out_from_slab_middle_A": {"Sc": -0.23}}, "ground_state": {"method": "r²SCAN", "program": "dft", "energy_above_hull_meV_per_atom": 2, "magnetic_order": "none"}, "notes_on_the_results": {"notes": ["The cut breaks 12.2 Rh–Si (2.42 Å), 12.2 Sc–Si (3.06 to 3.16 Å) and 6.1 Sc–Rh (3.03 Å) bonds per nm², for the two new faces together.", "Another cut of this face gives 1.66 J/m², as the mean of its two sides."]}, "run_times": {"this_property": ["The learned potential PET-OMat, first guess at the structure, which DFT may not use (22 atoms): 9 s on 4 vCPUs (AMD EPYC).", "The learned potential PET-OMat, screening and relaxations of candidate slabs, 3 runs (at most 112 atoms): from 91 s (1 face) to 8.0 min (14 faces) on 16 vCPUs, summing to 11 min.", "r²SCAN relaxation in a fixed cell, 7 runs (cell with vacuum): from 34 s (44 atoms, 25 k-points, 5 steps) to 4.0 min (88 atoms, 15 k-points, 7 steps) on 16 vCPUs (AMD EPYC), summing to 15 min.", "r²SCAN single point, 12 runs: from 38 s (44 atoms, 64 k-points, cell with vacuum) to 5.2 min (88 atoms, 35 k-points, cell with vacuum) on 16 vCPUs (AMD EPYC), summing to 28 min.", "Together these used 14 vCPU-hours.", "These runs were for 7 cuts of its faces together."]}}